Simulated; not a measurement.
{"formula": "BiGaSe", "space_group": "P3m1", "property": "plasma frequency and Fermi velocity", "method": {"name": "r²SCAN+rVV10", "program": "The DFT code and BoltzTraP2 26.3.1", "known_error": "In our tests on 28 metals, its plasma frequencies missed the measured ones by 13% in the median and were mostly too high, most of all in the magnets Fe and FeSn, at 1.7 and 2.6 times the measured."}, "notes": ["BoltzTraP2 interpolated the bands from 1794 irreducible k-points. The sums over the Fermi surface are at 300 K, without spin–orbit coupling. The plasma frequency is Drude's, unscreened. All electrons are taken to have one mean free path λ, which isn't calculated. Correlations that make electrons heavier are left out."], "structure": {"cell": {"a": 3.616, "c": 7.4}, "sites": [["Bi", "1a", 0, 0, 0], ["Ga", "1a", 0, 0, 0.3661], ["Se", "1b", "1/3", "2/3", 0.5341]], "relaxed_in": "r²SCAN+rVV10", "starting_structure": "a calculated one from the Alexandria database"}, "values": {"plasma_frequency_eV": 5.09, "rms_fermi_velocity_1e5_m_per_s": 13.2, "resistivity_times_mean_free_path_1e-16_ohm_m2": 25.0, "lowest_plasma_frequency_eV": 0.25, "highest_plasma_frequency_eV": 6.23, "resistivity_times_mean_free_path_along_best_axis_1e-16_ohm_m2": 16.7, "resistivity_times_mean_free_path_along_worst_axis_1e-16_ohm_m2": null}, "ground_state": {"method": "r²SCAN+rVV10", "program": "dft", "energy_above_hull_meV_per_atom": 76, "magnetic_order": "none"}, "notes_on_the_results": {"notes": ["The plasma frequency is 6.23 eV in the ab plane and 0.25 along c, with a root mean square of 5.09. On their own k-mesh, these sums have 0.16 states per eV and atom at the Fermi level.", "The resistivity times λ is 16.7 × 10⁻¹⁶ Ω m² in the ab plane and 10000 along c, with a harmonic mean of 25.0. A product of over 999 isn't given as a value, since it is only rough, and the k-mesh's noise can make it far too low.", "The remaining notes are on the crystal's structure and ground state.", "The crystal's relaxation began in space group Cm with 3 atoms in the primitive cell, and ended within 0.03 Å of the higher symmetry of space group P3m1."]}, "run_times": {"this_property": ["r²SCAN+rVV10 single point with band energies, 3 runs (3 atoms, 576 k-points): from 14 s (bands at 267 k-points) to 23 s (bands at 320 k-points) on 4 vCPUs (Intel Xeon), summing to 54 s.", "r²SCAN+rVV10 single point with band energies, 2 runs (3 atoms, 576 k-points): 11 s (bands at 670 k-points) and 15 s (bands at 1,794 k-points) on 16 vCPUs (AMD EPYC).", "BoltzTraP2, band interpolation and Boltzmann transport, 3 runs (3 atoms, 2 bands): from 8 s (267 irreducible k-points) to 17 s (1,794 irreducible k-points) on 4 vCPUs (AMD EPYC), summing to 33 s.", "Together these used 13 vCPU-minutes."]}}